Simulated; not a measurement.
{"formula": "La5Ge6", "space_group": "Cmmm", "property": "barrier to an atom's migration", "of": {"atom": "Ge", "mechanism": "vacancy", "path": "the easiest that leads in all three directions"}, "method": {"name": "r²SCAN in a supercell, on paths from nudged elastic bands in the learned potential PET-OMat", "program": "The DFT code, with UPET 0.3.1 and ASE 3.30 for the paths", "known_error": ""}, "notes": ["The barrier is the least energy, above the lowest form of one isolated vacancy, at which the hops that were found join into one network in three directions. The energy to make the vacancy, its binding to other defects, and zero-point motion are left out.", "The supercell has 99 atoms and repeats every 12.4 Å, with the crystal's lattice held. The vacancy is neutral, since the crystal is a metal.", "The potential's own figures come from structures that the learned potential PET-OMat relaxed and DFT didn't. The potential was trained on PBE.", "An element's sites are numbered in the order in which the structure lists them.", "The search follows a limited number of forms and hops, and can miss a lower path.", "Fixed settings of the search for hops, unless a run says otherwise: BFGS relaxes the defect's forms to 0.015 eV/Å or for 150 steps, whichever comes first. Each hop is first relaxed halfway along, in up to 5 of the roomiest ways past the atoms in between. Only hops that may bear on a barrier, and a few more, get a band, by one of those ways. Another way gets one only if its middle lies below that band's top, so a lower way can be missed. A band starts with 5 to 9 images between its ends, and has springs of 1 eV/Å² and the improved tangent. FIRE moves it to 0.3 eV/Å or for 25 steps, and then, with its top image climbing and looser limits for the others, to 0.04 eV/Å or for 80 steps. A band that passes a resting place is split there. A top image that hasn't settled is then moved on its own, by BFGS. A hop is given up if its ends relax to other places, if over 0.12 eV/Å is left on its top image, or if an atom jumps over 2.2 Å between images. In a larger cell BFGS relaxes each form and saddle to 0.01 eV/Å or for 110 steps, with a saddle kept from moving along its unstable mode, or along its band if none is found. It counts as lost there if its fastest atom's distance to one of its 4 nearest neighbours changes by over 0.3 Å. Any band still running 120 minutes into the search is stopped, and so is any relaxation at 180 minutes.", "Fixed settings of the denser bands in PET-OMat: up to 12 hops that still have no saddle, and may decide the easiest path or the barrier that was asked for, get such bands from two starts, and keep the lower. Those have 7 to 35 images between their ends, whatever number the run has set, and springs of 5 eV/Å². FIRE moves them whole for up to 250 steps, and only then do their top images climb, by BFGS. They are given up 220 minutes into the search, and in this potential the search's other two limits on time are 180 minutes longer than usual.", "Fixed settings of DFT's correction of a hop: it takes up to 10 quasi-Newton steps, which start from the potential's force constants and move no atom over 0.2 Å. They end once the next is predicted to change the energy by under 0.02 eV, or 0.06 after the last that is allowed, and that change is added. A saddle whose first forces reach 0.15 eV/Å (rms) is also tested by a step off it, if any step is left."], "caution": "Some of these results are doubtful; see the notes after them.", "values": {"barrier_in_all_three_directions_eV": 3.57, "hops_calculated_in_DFT": [{"between": "Ge2 and Ge1", "length_Å": 4.95, "saddle_above_the_lowest_form_eV": 3.57}, {"between": "Ge3 and Ge1", "length_Å": 5.92, "direction": "in the bc plane", "saddle_above_the_lowest_form_eV": 3.95}], "neighbours_of_the_moving_atom": {"at_the_limiting_saddle": "3 La at 2.71 to 3.17 Å, 3 more La at 3.37 to 3.55 Å and 6 Ge at 3.85 to 4.24 Å", "nearest_other_atom_there": "La at 4.59 Å", "nearest_La_there_had_they_not_moved": "1.93 to 3.43 Å", "nearest_La_when_it_is_on_its_lattice_site": "7 at 3.18 to 3.36 Å"}, "by_the_learned_potential_alone": {"barrier_in_all_three_directions_without_size_correction_eV": 3.46, "energies_along_the_limiting_hop_without_size_correction_eV": [0.71, 0.99, 1.67, 2.47, 3.14, 3.46, 3.27, 2.77, 2.16, 1.73, 1.51], "limiting_hop_bows_by_Å": 0.2}}, "structure": {"cell": {"a": 4.139, "b": 30.222, "c": 4.603}, "sites": [["La", "2a", 0, 0, 0], ["La", "4i", 0, 0.3874, 0], ["La", "4j", 0, 0.1974, 0.5], ["Ge", "4i", 0, 0.2784, 0], ["Ge", "4j", 0, 0.0938, 0.5], ["Ge", "4j", 0, 0.4587, 0.5]], "relaxed_in": "r²SCAN", "starting_structure": "a calculated one from the Alexandria database"}, "ground_state": {"method": "r²SCAN", "program": "dft", "energy_above_hull_meV_per_atom": 33, "magnetic_order": "ferromagnetic", "kind_of_order_is_decided_in_this_method": false}, "notes_on_the_results": {"notes": ["As the potential relaxes it in this supercell, without DFT, the vacancy is lowest at Ge3. It is 0.71 eV higher at Ge2 and 1.51 eV higher at Ge1.", "The path also needs 3 other kinds of hop, with lower saddles, which this calculation left to the potential. Only hops between Ge's own sites were tried, though in an alloy a path through another element's may be lower.", "The barrier isn't corrected for the strain between the defect and its periodic copies, which is often worth 0.1 eV. The potential's correction, from a cell of 297 atoms (18.6 Å), wasn't applied, since not every form and saddle could be followed into that cell.", "The supercell's net moment is 7.8 μB with the vacancy at rest, and 6.3 at the saddle. Each was started from one pattern of spins, and other states of the spins or orbitals, which weren't searched, could shift the barrier.", "On the potential's vacancy and saddle, r²SCAN found forces of 0.07 eV/Å (rms). Relaxing them in r²SCAN moved atoms by up to 0.13 Å. That took 1 step for the vacancy and 2 steps for the saddle.", "Of 20 candidate hops, the potential has a finished band for 18. The search dropped 2 of the 20 beforehand, for lying over about 5 eV halfway or for sliding to another resting place. With no correction for the cell's size, it has the limiting hop's top at 3.46 eV. The lowest hops that this calculation left to the potential are one from Ge3 to Ge3, of 2.49 Å along b, with its top at 0.28 eV; one from Ge3 to Ge2, of 2.61 Å in the ab plane, at 0.73 eV; one from Ge3 to Ge3, of 4.14 Å along a, at 0.99 eV.", "The easiest path, which crosses the crystal along a, takes 0.91 eV with a size correction, by a calculation that rests partly on structures which only the potential relaxed.", "The potential's own barrier is rough, as any over 3 eV is, since a potential learns few cells that are so squeezed. PET-OMat takes no spins as input, and learned mostly from parallel ones.", "In the supercell the potential has 0.73 eV for the saddle that limits its own easiest path, and on the same structures, with no atom moved, a second potential, MACE-MPA-0, has 0.70 eV.", "The remaining notes are on the crystal's structure and ground state.", "The magnetic order is undecided, since the lowest states are too close to rank with confidence. DFT often gives a metal weak moments that the real one lacks, so this one's may not be real."]}, "run_times": {"this_property": ["The learned potential PET-OMat, relaxations and nudged elastic bands for a vacancy's hops, then single points of the smaller cell in MACE-MPA-0 (98 atoms, at least 18 paths, minima and saddles relaxed again with 296 atoms): 51 min on 16 vCPUs (AMD EPYC).", "The learned potential PET-OMat, finite-difference Hessian to precondition DFT's steps, 3 runs (98 atoms): 51 to 87 s each on 4 vCPUs, summing to 3.7 min.", "r²SCAN single point, 2 runs (98 atoms, 24 k-points, spin-polarised): 9.3 to 9.7 min each on 16 vCPUs (AMD EPYC).", "r²SCAN single point, 5 runs (98 atoms, 24 k-points, spin-polarised): 13 to 26 min each on 32 vCPUs, summing to 95 min.", "Together these used 70 vCPU-hours."]}}